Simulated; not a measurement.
{"formula": "Fe6RhPt5", "space_group": "Immm", "property": "Bader charges", "method": {"name": "r²SCAN, with Bader's analysis of the density", "program": "our DFT code", "known_error": "In our tests on over 100 crystals, our DFT code's and VASP's mean charges of an element differed by 0.01 e in the median, and by about 0.3 e at most, in perchlorates, where our DFT code's match a calculation with all the electrons."}, "notes": ["Sites are numbered by element in the order of the structure's list, and are given only where an element's atoms differ by 0.05 e or more.", "A Bader charge is not an oxidation state: in a salt it's usually smaller, and in an alloy it also counts how the atoms share the space.", "Our own script averages the atoms' charges, and gives any maximum of the density on a bond between two like atoms of a non-metal or metalloid to those atoms.", "Electrons between the atoms, as in an electride, count as an atom's unless the density has a maximum there.", "The values leave out spin–orbit coupling.", "The remaining notes are on the crystal's structure and ground state.", "r²SCAN puts the magnetic metals Cr, Fe and Co too low in energy beside many of their compounds, so one that has been made can seem unstable, most of all where that element is among its competing phases.", "The magnetic orders were compared without spin–orbit coupling, which is strong on Rh, and can change which is lowest.", "r²SCAN can give a metal moments that are too large, or that the real one lacks, and can choose the wrong order."], "caution": "The crystal's structure or ground state is in some doubt; see the notes after the results.", "values": {"mean_charges_e": {"Fe": 0.76, "Rh": -0.47, "Pt": -0.82}, "charges_of_unlike_sites_e": {"Pt1": -0.77, "Pt2": -0.88, "Pt3": -0.78}, "mean_basin_volumes_Å3": {"Fe": 10.1, "Rh": 15.8, "Pt": 17.9}}, "structure": {"cell": {"a": 3.887, "b": 7.321, "c": 11.652}, "sites": [["Fe", "4g", 0, 0.2453, 0], ["Fe", "8l", 0, 0.2524, 0.3346], ["Rh", "2b", 0, 0.5, 0.5], ["Pt", "2c", 0.5, 0.5, 0], ["Pt", "4i", 0, 0, 0.1679], ["Pt", "4j", 0.5, 0, 0.3345]], "relaxed_in": "r²SCAN", "starting_structure": "a calculated one from the Alexandria database"}, "ground_state": {"method": "r²SCAN", "program": "our DFT code", "energy_above_hull_meV_per_atom": 16, "magnetic_order": "ferromagnetic", "kind_of_order_is_decided_in_this_method": false}, "notes_on_the_results": {"notes": ["The remaining notes are on the crystal's structure and ground state.", "The magnetic order is undecided, since the lowest states are too close to rank with confidence."]}, "run_times": {"this_property": ["Our DFT code, r²SCAN single point with Bader charges (12 atoms, 640 k-points, spin-polarised): 54 s on 16 vCPUs (AMD EPYC)."]}}